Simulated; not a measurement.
{"series": "Single impacts of Xe at 25 eV on bare amorphous InGaZnO₄, along the normal", "what_changes": "the aim", "about": "These values are gathered from the members' own records, and the series may have further members that aren't given here. A pair of members is compared in the methods that have both. The methods disagree on it if two put it in opposite orders, each by more than any stated margin, and it's otherwise too close to tell if one is within that margin. Signs are counted likewise. A percentage is null where the mean size is within the margin. Agreement between methods doesn't show that they're right.", "quantities": [{"quantity": "the share of its energy that the projectile takes away, in %", "methods_and_checks": ["Each value is from one trajectory of a neutral atom into a slab at rest, by Born–Oppenheimer dynamics in VASP in the functional that is named. It hasn't been checked against measurements. The periodic cells are small, which can change what leaves and the damage. Such cells were tested against much larger ones with Ar, on a learned potential. Where either cell lost an atom off its top, both lost as many in about 70%. The counts of broken bonds differed by 28% of their mean. Bonds are judged by distance."], "members": [{"member": "a point 0.1 Å from the highest In atom", "note": "In r²SCAN: The Xe is reflected, and keeps 0.78 eV (3.1% of its energy). Nothing else leaves within 563 fs. Once relaxed, atoms of the slab that have moved by over 1 Å: 1 Ga, 2 In and 4 O (the deepest began 4.2 Å beneath the host's top). The furthest move is 2.16 Å. Bonds between its remaining atoms that are broken: 3 In–O, 1 Zn–O and 1 Ga–O. New ones: 6 In–O, 2 Ga–O and 1 Zn–O (1.97 to 2.33 Å). Its own record lists a doubt.", "r²SCAN": 3.1}, {"member": "point 1 of an evenly scattered sequence", "note": "In r²SCAN: The Xe is reflected, and keeps 0.80 eV (3.2% of its energy). Nothing else leaves within 756 fs. Once relaxed, atoms of the slab that have moved by over 1 Å: 1 Ga and 1 Zn (the deepest began 4.4 Å beneath the host's top). The furthest move is 1.99 Å. Bonds between its remaining atoms that are broken: 3 Zn–O and 1 Ga–O. New ones: 4 Zn–O, 2 In–O and 2 Ga–O (2.00 to 2.51 Å). Its own record lists a doubt.", "r²SCAN": 3.2}]}, {"quantity": "the projectile's greatest depth beneath the host's highest atom, in Å", "methods_and_checks": ["Each value is from one trajectory of a neutral atom into a slab at rest, by Born–Oppenheimer dynamics in VASP in the functional that is named. It hasn't been checked against measurements."], "members": [{"member": "a point 0.1 Å from the highest In atom", "note": "Its own record lists a doubt.", "r²SCAN": -0.36}, {"member": "point 1 of an evenly scattered sequence", "note": "Its own record lists a doubt.", "r²SCAN": 1.41}]}, {"quantity": "the greatest kinetic energy of any of the slab's atoms, in eV", "methods_and_checks": ["Each value is from one trajectory of a neutral atom into a slab at rest, by Born–Oppenheimer dynamics in VASP in the functional that is named. It hasn't been checked against measurements."], "members": [{"member": "a point 0.1 Å from the highest In atom", "note": "Its own record lists a doubt.", "r²SCAN": 13.94}, {"member": "point 1 of an evenly scattered sequence", "note": "Its own record lists a doubt.", "r²SCAN": 9.14}]}, {"quantity": "the potential energy at the step with the greatest force on the projectile, in eV", "methods_and_checks": ["Single points in VASP on structures from one r²SCAN trajectory for each member, counted from the slab at rest and the projectile far away. All the methods share those structures, and what an impact leaves is partly chance, so their agreement doesn't make a jump between members a trend. No such energy has been checked against a measurement."], "members": [{"member": "a point 0.1 Å from the highest In atom", "note": "Its own record lists a doubt.", "r²SCAN": 13.0, "r²SCAN+rVV10": 12.78, "PBEsol": 12.17, "RPBE": 13.71}, {"member": "point 1 of an evenly scattered sequence", "note": "Its own record lists a doubt.", "r²SCAN": 10.95, "r²SCAN+rVV10": 10.65, "PBEsol": 10.21, "RPBE": 11.9}], "agreement": {"margin": 0.2, "all methods": {"on_each_member's_sign": {"agree": 2, "disagree": 0}, "on_each_pair's_order": {"agree": 1, "disagree": 0}}, "r²SCAN+rVV10 against r²SCAN": {"on_each_member's_sign": {"agree": 2, "disagree": 0}, "on_each_pair's_order": {"agree": 1, "disagree": 0}, "mean_difference": -0.26, "mean_absolute_difference_as_percent_of_the_mean_size": 2.2, "mean_absolute_difference_in_changes_between_members_as_percent_of_their_mean_size": 3.9}, "PBEsol against r²SCAN": {"on_each_member's_sign": {"agree": 2, "disagree": 0}, "on_each_pair's_order": {"agree": 1, "disagree": 0}, "mean_difference": -0.785, "mean_absolute_difference_as_percent_of_the_mean_size": 6.6, "mean_absolute_difference_in_changes_between_members_as_percent_of_their_mean_size": 4.4}, "RPBE against r²SCAN": {"on_each_member's_sign": {"agree": 2, "disagree": 0}, "on_each_pair's_order": {"agree": 1, "disagree": 0}, "mean_difference": 0.83, "mean_absolute_difference_as_percent_of_the_mean_size": 6.9, "mean_absolute_difference_in_changes_between_members_as_percent_of_their_mean_size": 11.7}}}, {"quantity": "the lasting energy of the relaxed slab and of all that left it, in eV", "methods_and_checks": ["Single points in VASP on structures from one r²SCAN trajectory for each member, counted from the slab at rest and the projectile far away. All the methods share those structures, and what an impact leaves is partly chance, so their agreement doesn't make a jump between members a trend. No such energy has been checked against a measurement. The periodic cells are small, which can change what leaves and the damage. Such cells were tested against much larger ones with Ar, on a learned potential. Where either cell lost an atom off its top, both lost as many in about 70%. The counts of broken bonds differed by 28% of their mean. Bonds are judged by distance."], "members": [{"member": "a point 0.1 Å from the highest In atom", "note": "Its own record lists a doubt.", "r²SCAN": 2.87, "r²SCAN+rVV10": 2.71, "PBEsol": 2.72, "RPBE": 3.09}, {"member": "point 1 of an evenly scattered sequence", "note": "Its own record lists a doubt.", "r²SCAN": 1.59, "r²SCAN+rVV10": 1.56, "PBEsol": 1.42, "RPBE": 1.55}], "agreement": {"margin": 0.3, "all methods": {"on_each_member's_sign": {"agree": 2, "disagree": 0}, "on_each_pair's_order": {"agree": 1, "disagree": 0}}, "r²SCAN+rVV10 against r²SCAN": {"on_each_member's_sign": {"agree": 2, "disagree": 0}, "on_each_pair's_order": {"agree": 1, "disagree": 0}, "mean_difference": -0.095, "mean_absolute_difference_as_percent_of_the_mean_size": 4.3, "mean_absolute_difference_in_changes_between_members_as_percent_of_their_mean_size": 10.2}, "PBEsol against r²SCAN": {"on_each_member's_sign": {"agree": 2, "disagree": 0}, "on_each_pair's_order": {"agree": 1, "disagree": 0}, "mean_difference": -0.16, "mean_absolute_difference_as_percent_of_the_mean_size": 7.2, "mean_absolute_difference_in_changes_between_members_as_percent_of_their_mean_size": 1.6}, "RPBE against r²SCAN": {"on_each_member's_sign": {"agree": 2, "disagree": 0}, "on_each_pair's_order": {"agree": 1, "disagree": 0}, "mean_difference": 0.09, "mean_absolute_difference_as_percent_of_the_mean_size": 5.8, "mean_absolute_difference_in_changes_between_members_as_percent_of_their_mean_size": 20.3}}}]}